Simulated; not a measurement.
{"material": "amorphous Nb₆₉Al₃₁ oxide", "family": "optical oxide films and glasses", "design": {"base": "Nb", "second": "Al", "second_percent": 31, "third": null, "third_percent": 0, "fourth": null, "fourth_percent": 0}, "nominal_atomic_percent": {"Al": 9.72, "Nb": 21.63, "O": 68.65}, "method": "One cell of this glass, which learned potentials quenched from the melt and DFT then relaxed. One cell's values scatter about the glass's. Springs kept the hot anions from pairing. So fast a quench leaves more disorder than a real glass has, and the composition may really crystallise or unmix. VASP then calculated the cells in r²SCAN+rVV10 at one k-point, without spin. A cell counts as relaxed if no force is over 0.15 eV/Å. A learned potential proposes how the ions follow a strain or a field, and directions in which it slides are pinned. That can leave one cell's modulus a fifth too high. The moduli are Voigt's averages, an upper bound. Neighbours are counted within 1.32 times the cation's usual distance to its three nearest anions, and their means are over the cations. The mean bond length averages each kind of bond's median. The formation energy is from the elements' crystals and molecules, whose runs had their own cutoff and k-meshes, with no correction. The electrons' responses are plain r²SCAN's. The spectrum is of independent electrons on a finer mesh, with the empty bands raised by HSE06's shift. Tauc's line is fitted where α is 30,000 to 200,000 per cm, and no gap is given where it ends well below the cells' lowest transitions. The index is at 633 nm, from ε∞ in a finite field, with that spectrum's dispersion.", "check_against_measurements": {"summary": "Against measurements on dense films and bulk glasses of oxides and oxynitrides, this method's mean error, and its root-mean-square error in a change, were: density 1% low and 5% (45 cases); Young's modulus 18% low and 21% (29 cases); index 1% high and 3% (34 cases); dielectric constant κ 3% low and 37% (76 cases); Tauc gap 13% low and 23% (31 cases, and 1 with no value). Over amorphous materials of all sorts, they were 1% high and 2% for 50 bond lengths, and 1% high and 13% for 53 coordination numbers. No formation energy or thermal conductivity was compared.", "properties": {"density": {"bar": "met", "least_change_taken_as_resolved": "12%"}, "Young's modulus": {"bar": "missed, with an error in a change of 21% (23% among films), against a bar of 11% and 64% for predicting no change", "least_change_taken_as_resolved": "26%"}, "refractive index": {"bar": "missed, with an error in a change of 4.1% among films, against a bar of 3.5% and 19% for predicting no change", "least_change_taken_as_resolved": "7%"}, "dielectric constant κ": {"bar": "missed, with an error in a change of 37% (45% among films), against a bar of 15% and 90% for predicting no change", "least_change_taken_as_resolved": "57%"}, "Tauc gap": {"bar": "missed, with an error in a change of 23%, against a bar of 9% and 39% for predicting no change", "least_change_taken_as_resolved": "26%"}, "mean bond length": {"bar": "missed, with an error in a change of 2.7% among films, against a bar of 2% and 22% for predicting no change", "least_change_taken_as_resolved": "4%"}, "mean coordination number": {"bar": "missed, with an error in a change of 13% (15% among films), against a bar of 10% and 69% for predicting no change", "least_change_taken_as_resolved": "17%"}}}, "atoms_in_the_cell": {"Al": 10, "Nb": 22, "O": 70}, "density_g_per_cm3": 4.208, "youngs_modulus_gpa": 89.096, "mean_coordination": 5.312, "mean_bond_length_angstrom": 1.93, "formation_energy_ev_per_atom": -2.93, "static_dielectric_constant": 15.926, "refractive_index": 2.07, "tauc_gap_ev": 4.172, "bulk_modulus_gpa": 70.117, "shear_modulus_gpa": 34.581, "electronic_dielectric_constant": 4.088, "hse06_gap_between_levels_at_gamma_ev": 3.598, "failures": [], "structure_from_the_learned_potential": {"cubic_cell_side_angstrom": 11.079, "positions_angstrom": {"Al": [[8.91, 2.006, 4.574], [6.296, 7.885, 0.672], [8.695, 6.705, 5.832], [5.257, 10.635, 10.776], [2.11, 2.79, 6.884], [10.204, 6.901, 8.686], [0.464, 2.879, 0.506], [5.222, 9.611, 4.968], [6.533, 3.468, 3.846], [4.385, 1.456, 5.296]], "Nb": [[4.605, 0.974, 2.467], [1.266, 9.125, 9.701], [7.7, 10.153, 3.211], [0.138, 4.731, 5.054], [6.895, 2.884, 7.265], [6.696, 6.445, 8.396], [6.486, 6.898, 3.628], [2.568, 5.941, 7.313], [8.053, 3.38, 1.278], [2.188, 5.756, 10.85], [3.66, 1.998, 9.974], [8.276, 0.586, 9.921], [10.526, 0.314, 6.998], [10.835, 10.025, 3.942], [4.262, 8.55, 7.766], [5.585, 4.902, 0.389], [9.676, 8.827, 0.508], [1.617, 0.131, 0.999], [1.248, 1.933, 3.835], [10.304, 5.47, 1.817], [10.573, 3.528, 8.464], [0.636, 8.255, 6.445]], "O": [[0.67, 3.974, 6.892], [5.045, 1.161, 0.659], [7.49, 2.988, 5.41], [4.622, 9.906, 6.568], [1.115, 6.225, 5.848], [8.192, 7.363, 4.295], [1.649, 10.933, 10.078], [7.147, 6.629, 6.607], [5.896, 6.472, 10.381], [2.921, 1.751, 2.791], [0.956, 4.637, 0.72], [0.531, 1.714, 1.889], [10.646, 5.229, 9.19], [6.132, 3.789, 1.929], [4.751, 3.506, 10.413], [9.497, 5.168, 5.498], [4.422, 10.999, 4.215], [0.604, 1.698, 7.511], [6.533, 0.268, 2.482], [9.947, 7.396, 6.917], [9.981, 3.576, 1.199], [0.46, 0.58, 5.006], [8.936, 3.443, 7.785], [10.751, 2.517, 10.031], [9.383, 10.626, 0.137], [0.085, 5.757, 3.411], [6.945, 10.001, 4.859], [3.132, 8.995, 9.133], [10.429, 8.39, 9.752], [2.671, 7.946, 6.595], [6.895, 8.637, 2.392], [3.078, 4.385, 6.551], [9.168, 1.213, 6.198], [5.175, 7.933, 4.467], [0.67, 9.527, 0.587], [6.002, 8.281, 8.434], [10.481, 2.871, 4.366], [5.193, 2.292, 3.904], [3.681, 5.472, 0.762], [7.298, 1.71, 8.676], [2.154, 2.046, 0.11], [8.526, 5.327, 2.165], [5.132, 9.073, 0.319], [10.282, 9.733, 5.876], [3.298, 10.708, 1.423], [6.231, 5.17, 4.202], [1.896, 7.533, 10.79], [4.372, 0.371, 9.478], [1.636, 3.705, 4.144], [2.461, 5.147, 9.13], [0.811, 9.717, 7.766], [6.898, 10.564, 10.108], [8.034, 8.15, 0.216], [8.406, 6.602, 8.946], [6.337, 4.475, 8.011], [2.918, 2.499, 8.423], [5.354, 1.98, 6.659], [1.116, 10.653, 2.866], [0.765, 8.502, 4.522], [0.969, 7.2, 8.232], [9.181, 0.31, 3.781], [9.616, 9.256, 2.574], [9.55, 0.025, 8.586], [5.951, 6.464, 1.77], [4.345, 6.543, 7.721], [10.514, 7.029, 0.923], [8.089, 1.812, 0.314], [2.68, 1.791, 5.525], [8.002, 2.677, 3.109], [7.367, 4.385, 10.902]]}}, "structure_relaxed_by_dft": {"cubic_cell_side_angstrom": 11.066, "positions_angstrom": {"Al": [[8.892, 1.992, 4.587], [6.295, 7.863, 0.666], [8.689, 6.686, 5.816], [5.253, 10.617, 10.749], [2.1, 2.788, 6.879], [10.19, 6.9, 8.684], [0.467, 2.864, 0.506], [5.205, 9.605, 4.943], [6.518, 3.465, 3.849], [4.373, 1.444, 5.302]], "Nb": [[4.6, 1.001, 2.457], [1.27, 9.109, 9.696], [7.686, 10.143, 3.205], [0.152, 4.726, 5.034], [6.882, 2.877, 7.271], [6.687, 6.444, 8.382], [6.487, 6.895, 3.627], [2.569, 5.936, 7.292], [8.048, 3.376, 1.296], [2.175, 5.749, 10.842], [3.652, 1.986, 9.957], [8.279, 0.584, 9.923], [10.517, 0.301, 6.997], [10.822, 9.994, 3.935], [4.258, 8.563, 7.741], [5.58, 4.891, 0.394], [9.684, 8.818, 0.515], [1.626, 0.127, 1.016], [1.23, 1.912, 3.838], [10.302, 5.453, 1.799], [10.562, 3.538, 8.455], [0.631, 8.254, 6.431]], "O": [[0.68, 3.99, 6.894], [5.027, 1.158, 0.639], [7.478, 2.973, 5.41], [4.619, 9.926, 6.548], [1.114, 6.227, 5.838], [8.203, 7.366, 4.282], [1.634, 10.929, 10.074], [7.143, 6.635, 6.595], [5.901, 6.469, 10.374], [2.903, 1.752, 2.772], [0.961, 4.614, 0.736], [0.512, 1.706, 1.89], [10.642, 5.237, 9.203], [6.099, 3.769, 1.939], [4.731, 3.501, 10.398], [9.492, 5.154, 5.478], [4.405, 10.994, 4.193], [0.593, 1.711, 7.484], [6.51, 0.262, 2.466], [9.94, 7.375, 6.906], [9.97, 3.557, 1.2], [0.457, 0.556, 5.02], [8.927, 3.456, 7.767], [10.746, 2.511, 10.014], [9.379, 10.622, 0.162], [0.078, 5.763, 3.401], [6.925, 10.015, 4.854], [3.129, 8.993, 9.118], [10.413, 8.408, 9.724], [2.668, 7.954, 6.578], [6.88, 8.625, 2.393], [3.082, 4.378, 6.537], [9.142, 1.19, 6.199], [5.173, 7.921, 4.472], [0.677, 9.501, 0.611], [5.993, 8.283, 8.427], [10.473, 2.854, 4.375], [5.173, 2.296, 3.919], [3.673, 5.483, 0.752], [7.301, 1.708, 8.673], [2.148, 2.05, 0.114], [8.514, 5.306, 2.158], [5.127, 9.058, 0.318], [10.244, 9.696, 5.85], [3.307, 10.683, 1.425], [6.258, 5.167, 4.214], [1.887, 7.533, 10.774], [4.368, 0.36, 9.447], [1.638, 3.695, 4.134], [2.461, 5.156, 9.117], [0.815, 9.722, 7.727], [6.9, 10.545, 10.094], [8.035, 8.146, 0.233], [8.401, 6.601, 8.943], [6.321, 4.472, 8.021], [2.895, 2.505, 8.418], [5.338, 1.977, 6.665], [1.124, 10.669, 2.887], [0.789, 8.488, 4.505], [0.968, 7.209, 8.228], [9.165, 0.307, 3.762], [9.613, 9.225, 2.568], [9.563, 0.035, 8.591], [5.966, 6.44, 1.769], [4.355, 6.557, 7.677], [10.501, 6.99, 0.866], [8.075, 1.81, 0.321], [2.664, 1.786, 5.517], [7.986, 2.665, 3.117], [7.345, 4.36, 10.891]]}}, "run_times": ["melt and quench on the learned potential PET-MAD-S 1.6 (with VASP's single points, to correct its pressure), 6 runs (102 atoms): 6,811 to 16,386 s each on 4 vCPUs (AMD EPYC).", "r²SCAN+rVV10 relaxation in VASP, 6 runs (102 atoms): 382 to 1,905 s each on 16 vCPUs (AMD EPYC, Intel Xeon).", "r²SCAN response to a field in VASP, 4 runs (102 atoms): 2,357 to 4,328 s each on 16 vCPUs (AMD EPYC).", "r²SCAN+rVV10 force constants in VASP, 4 runs (102 atoms): 548 to 1,083 s each on 16 vCPUs (AMD EPYC).", "r²SCAN+rVV10 elastic constants in VASP, 5 runs (102 atoms): 969 to 2,019 s each on 16 vCPUs (AMD EPYC, Intel Xeon).", "HSE06 levels in VASP, 4 runs (102 atoms): 232 to 569 s each on 16 vCPUs (AMD EPYC).", "r²SCAN optical spectrum in VASP, 4 runs (102 atoms): 478 to 1,546 s each on 16 vCPUs (AMD EPYC, Intel Xeon).", "r²SCAN response to a field in VASP (again, by damped steps, as the Born charges had missed their sum rule) (102 atoms): 6,676 s on 16 vCPUs (AMD EPYC).", "r²SCAN+rVV10 elastic constants in VASP, with no result: 1,261 s on 16 vCPUs (AMD EPYC)."]}